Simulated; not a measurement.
{"formula": "LiPd2Ge", "space_group": "Fm-3m", "property": "sound speeds, the Debye temperature, and rough estimates of the thermal conductivity", "method": {"name": "Christoffel's equation for sound, starting from the crystal as relaxed in MS2", "program": "VASP 6.6.1", "run_in": "MS2", "by_quantity": ["Debye temperature, longitudinal speed of sound, transverse speed of sound: MS2, from the elastic constants"], "in_general": "The elastic constants, from strained cells in the ground state's own method, give the speeds and the Debye temperature. Cahill's model gives the conductivity of a glass, and Slack's formula a rough one for the crystal, with no scattering calculated and the anharmonicity guessed from Poisson's ratio. In our test on 51 measured crystals, with r²SCAN's elastic constants, Slack's was typically off by a factor of 2.6, either way. The ground state's own program gives the stresses. Our own scripts fit the elastic constants to them, and apply the published formulas."}, "values": {"longitudinal_sound_speed_of_a_polycrystal_in_km/s": 4.47, "shear_sound_speed_of_a_polycrystal_in_km/s": 1.81, "Debye_mean_of_the_sound_speeds_in_km/s": 1.82, "highest_sound_speed_in_any_direction_in_km/s": 5.19, "lowest_sound_speed_in_any_direction_in_km/s": 0.74, "acoustic_impedance_of_a_polycrystal_in_MRayl": 40.5, "Debye_temperature_from_the_elastic_constants_in_K": 228, "least_lattice_thermal_conductivity_at_300_K_by_Cahill's_model_in_W/(m_K)": 0.73, "lattice_thermal_conductivity_at_300_K_by_Slack's_formula_in_W/(m_K)": null}, "structure": {"cell": {"a": 5.985}, "sites": [["Li", "4a", 0, 0, 0], ["Pd", "8c", 0.25, 0.25, 0.25], ["Ge", "4b", 0.5, 0.5, 0.5]], "relaxed_in": "MS2", "starting_structure": "a calculated one from the Materials Project"}, "notes_on_the_results": {"notes": ["Sound, from the elastic constants by VASP's MS2: in a polycrystal 4.47 km/s lengthwise and 1.81 in shear, from a bulk modulus of 141 GPa, a shear modulus of 29.7 GPa and a density of 9.06 g/cm³. Its acoustic impedance is 40.5 MRayl.", "The three waves' speeds in km/s are 4.04, 2.92 and 2.92 along a. Over all directions they range from 0.74 to 5.19.", "Debye temperature: 228 K, from a mean speed of 1.82 km/s, which is over the single crystal's directions and weights the slowest waves most.", "Cahill's model gives 0.73 W/(m K) at 300 K for the conductivity that its lattice would have as a glass, which is roughly the least that it could have.", "In MS2 it is a metal, whose electrons carry and scatter heat, so Slack's estimate is left out."]}, "run_times": {"this_calculation": ["The learned potential PET-OMat, finite-difference Hessian to precondition DFT's relaxation, 2 runs (4 atoms): 10 to 11 s each on 4 vCPUs (AMD EPYC).", "VASP, MS2 relaxation in a fixed cell for the elastic constants, 2 runs (4 atoms, 18×18×18 k-mesh, 2 steps): 11 to 14 min each on 16 vCPUs (AMD EPYC).", "Together these used 6.6 vCPU-hours."]}}